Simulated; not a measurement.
{"formula": "YNiAl2", "space_group": "Cmcm", "property": "surface energy and work function", "of": {"face": "(0 0 1)", "termination": "Al, with YNi at 1.33 Å beneath it as cut"}, "method": {"name": "r²SCAN on a slab", "program": "dft", "known_error": "In our r²SCAN tests, work functions were 0.2 eV too low on average and up to 0.7 (37 faces of 16 crystals), and five elements' mean surface energies within 21% of measurement; compounds' are untested."}, "notes": ["The slab has no spin, so any moment that Ni would take up at the face is left out.", "The surface stress is rough: in our test on one face of a metal, it went from 0.8 to 1.9 N/m with the mesh and the thickness.", "The cut breaks 19.3 Y–Al (3.09 Å), 9.6 Al–Al (2.82 Å), 9.6 Ni–Al (2.44 Å) and 4.8 Y–Y (3.63 Å) bonds per nm², for the two new faces together.", "The slab is bare and stoichiometric. A learned potential (PET-OMat) chose its cut and starting positions, from which r²SCAN relaxed it. A reconstruction may have been missed, and no other thickness was tried."], "values": {"surface_energy_J_per_m2": 1.84, "work_function_eV": 4.05, "tensile_surface_stress_averaged_over_directions_N_per_m": 1.1, "outer_atoms_move_out_from_slab_middle_A": {"Al": -0.12}}, "structure": {"cell": {"a": 4.031, "b": 10.296, "c": 6.835}, "sites": [["Y", "4c", 0, 0.0594, 0.25], ["Ni", "4c", 0, 0.7842, 0.25], ["Al", "8f", 0, 0.3383, 0.0555]], "relaxed_in": "r²SCAN", "starting_structure": "a calculated one from the Materials Project", "slab": {"atoms": 16, "thickness_A": 13.7, "surface_cell": {"a": 4.03, "b": 5.53, "gamma": 68.6}}}, "ground_state": {"method": "r²SCAN", "program": "dft", "energy_above_hull_meV_per_atom": 0, "magnetic_order": "none"}, "run_times": {"this_property": ["The learned potential PET-OMat, first guess at the structure, which DFT may not use (8 atoms): 9 s on 4 vCPUs (Intel Xeon).", "The learned potential PET-OMat, screening and relaxations of candidate slabs, 3 runs (at most 112 atoms): from 29 s (1 face) to 2.4 min (14 faces) on 16 vCPUs (AMD EPYC), summing to 3.4 min.", "r²SCAN relaxation in a fixed cell, 3 runs (cell with vacuum): from 14 s (16 atoms, 81 k-points, 4 steps) to 69 s (48 atoms, 24 k-points, 6 steps) on 16 vCPUs (AMD EPYC), summing to 1.8 min.", "r²SCAN single point, 6 runs: from 12 s (8 atoms, 1,456 k-points) to 52 s (48 atoms, 48 k-points, cell with vacuum) on 16 vCPUs (AMD EPYC), summing to 2.8 min.", "Together these used 2.1 vCPU-hours.", "These runs were for 3 cuts of its faces together."]}}